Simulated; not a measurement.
{"formula": "Ba2GeO4", "space_group": "P2_1/c", "property": "orbital make-up of the electronic states", "method": {"name": "r²SCAN, with Löwdin's projections of the states", "program": "our DFT code", "known_error": "In our tests on 61 crystals, our DFT code and VASP agreed within 0.05 eV on a centre and 1 point on a share nine times in ten, but another choice of orbitals often changes a share by 10 to 60% of itself, and typically moves a centre by 0.1 eV, or by 0.3 for an early metal's d and 0.7 for a metal's p."}, "notes": ["Our DFT code projects the states on free atoms' orbitals, made orthogonal by Löwdin's method, and our own script averages over energy, so counts and shares are approximate.", "A shell's centre is the mean energy of the middle 80% of its filled states, over all its element's atoms, and its marks are the means around their 10% and 90% points. Its count includes its share of the bonds, so a formally empty shell has one too.", "What a shell has below the lowest energy that is counted, as in the 2s bands of N, O and F, is left out, so its count can be short.", "Energies are from the valence-band top, and states are counted down to −12 eV, or −17 for Ba 5p and Ge 4s. A shell may have gaps between its marks, so its centre is a mean and needn't be a level. Weight in a distant band can pull a mark far out, and the centre too.", "The shares of the highest filled and the lowest empty state are means over any states that are degenerate with them. Those within 0.3 eV can differ, since a flatter band nearby can outweigh that state.", "The empty d shell of Ba is projected on for the shares, and not for the counts.", "The d shell of Ba is wide enough to take in part of the neighbours' states, so its weight in the filled states can be too high.", "These states are calculated without spin–orbit coupling, which would split Ba 5p.", "The remaining notes are on the crystal's structure and ground state.", "The gap in r²SCAN is typically 20 to 30% too narrow, by our tests."], "caution": "Some of these results are doubtful; see the notes after them.", "values": {"filled_shells": {"Ba 5p": {"electrons_per_atom": 5.9, "centre_eV": -10.36, "lower_mark_eV": -10.8, "upper_mark_eV": -9.2}, "Ge 4s": {"electrons_per_atom": 0.5, "centre_eV": -5.71, "lower_mark_eV": -6.7, "upper_mark_eV": -5.6}, "Ge 4p": {"electrons_per_atom": 1.0, "centre_eV": -2.97, "lower_mark_eV": -4.8, "upper_mark_eV": -2.4}, "O 2p": {"electrons_per_atom": 5.2, "centre_eV": -1.36, "lower_mark_eV": -3.9, "upper_mark_eV": -0.3}}, "shares_within_0.3_eV_of_the_valence_band_top_percent": {"O 2p": 95, "Ba 5d": 2, "the rest": 3}, "shares_within_0.3_eV_of_the_conduction_band_bottom_percent": {"O 2p": 10, "Ba 5d": 9, "Ge 4s": 6, "Ge 4p": 1, "the rest": 75}, "shares_of_the_highest_filled_state_percent": {"O 2p": 95, "Ba 5d": 2, "the rest": 3}, "shares_of_the_lowest_empty_state_percent": {"O 2p": 8, "Ba 5d": 6, "Ge 4s": 6, "the rest": 80}}, "structure": {"cell": {"a": 6.01, "b": 7.61, "c": 11.832, "beta": 118.13}, "sites": [["Ba", "4e", 0.0355, -0.0012, 0.3028], ["Ba", "4e", 0.3192, 0.658, 0.5793], ["Ge", "4e", 0.336, 0.2209, 0.5805], ["O", "4e", 0.1459, 0.1805, 0.1399], ["O", "4e", 0.231, 0.1826, 0.9269], ["O", "4e", 0.299, 0.5074, 0.073], ["O", "4e", 0.3457, 0.7222, 0.3249]], "relaxed_in": "r²SCAN", "starting_structure": "a calculated one from the Alexandria database"}, "ground_state": {"method": "r²SCAN", "program": "our DFT code", "energy_above_hull_meV_per_atom": 0, "magnetic_order": "none"}, "notes_on_the_results": {"notes": ["The highest energy at which Ba 5p holds most of the states is −9.79 eV, and the next band begins 3.95 eV above that.", "The rest of the states lies in shells that aren't named, such as most elements' outer s, or in no orbital, as between the atoms. At the conduction-band bottom it is so large that the named shells are a poor description. Most metals' empty p shells aren't projected on, so their neighbours' counts and shares take in part of that weight."]}, "run_times": {"this_property": ["Our DFT code, r²SCAN single point with density of states, 2 runs (28 atoms, 48 k-points, 432-point k-mesh for the density of states): 79 to 92 s each on 16 vCPUs (AMD EPYC).", "Of these, the runs added for the analysis of the shells (methods run: r²SCAN) used 21 vCPU-minutes.", "Of these, the runs added for the analysis of the band edges (methods run: r²SCAN) used 25 vCPU-minutes.", "A calculation may also rest on runs that weren't added for it."]}}